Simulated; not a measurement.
{"formula": "MnFe2Ge2", "space_group": "Pmma", "property": "surface energy and work function", "of": {"face": "(0 0 1)", "terminations": ["FeGe, with 2 Mn at 1.22 Å beneath it as cut", "Ge, with 2 Fe at 0.83 Å beneath it as cut"]}, "method": {"name": "r²SCAN on a slab", "program": "dft", "known_error": "In our r²SCAN tests on four faces of Fe and Ni, work functions were 0.25 to 1.0 eV too low, and Fe's mean surface energy matched measurement; other magnets' are untested."}, "notes": ["The slab was started in the crystal's magnetic order, and no other was tried at the face.", "The surface stress is rough: in our test on one face of a metal, it went from 0.8 to 1.9 N/m with the mesh and the thickness.", "The moments are sizes, for each element's outermost atoms, however deep those lie. Each is within a sphere whose radius is about 0.4 of its atom's shortest bond, so a change in that bond at the face changes the value by that alone.", "The cut breaks 19.2 Fe–Ge (2.41 to 2.53 Å), 9.6 Fe–Fe (2.51 Å) and 9.6 Mn–Ge (2.87 Å) bonds per nm², for the two new faces together.", "The slab's two sides differ, so its energy and stress are their means, and any pair of numbers is in the order of the terminations.", "The slab is bare and stoichiometric. A learned potential (PET-OMat) chose its cut and starting positions, from which r²SCAN relaxed it, with its middle held. A reconstruction may have been missed, and no other thickness was tried.", "The remaining notes are on the crystal's structure and ground state.", "r²SCAN puts the magnetic metals Cr, Fe and Co too low in energy beside many of their compounds, so one that has been made can seem unstable, most of all where that element is among its competing phases.", "r²SCAN can give a metal moments that are too large, or that the real one lacks, and can choose the wrong order."], "caution": "The crystal's structure or ground state is in some doubt; see the notes after the results.", "structure": {"cell": {"a": 5.166, "b": 4.023, "c": 6.776}, "sites": [["Mn", "2a", 0, 0, 0], ["Fe", "2d", 0, 0.5, 0.5], ["Fe", "2f", 0.25, 0.5, 0.1817], ["Ge", "2e", 0.25, 0, 0.3779], ["Ge", "2f", 0.25, 0.5, 0.8206]], "relaxed_in": "r²SCAN", "starting_structure": "a calculated one from the Alexandria database", "slab": {"atoms": 40, "thickness_A": 13.6, "surface_cell": {"a": 5.17, "b": 8.05, "gamma": 90.0}}}, "values": {"mean_surface_energy_J_per_m2": 1.5, "work_function_eV": [4.46, 4.5], "mean_tensile_surface_stress_averaged_over_directions_N_per_m": 0.7, "outer_atoms_move_out_from_slab_middle_A": [{"Ge": 0.04, "Fe": 0.01}, {"Ge": -0.29}], "moment_within_spheres_of_topmost_atoms_μB": [{"Fe": 3.02, "Mn": 3.58}, {"Fe": 2.56, "Mn": 3.54}], "their_moment_within_spheres_in_the_crystal_μB": [{"Fe": 2.34, "Mn": 3.51}, {"Fe": 2.61, "Mn": 3.51}]}, "ground_state": {"method": "r²SCAN", "program": "dft", "energy_above_hull_meV_per_atom": 65, "magnetic_order": "antiferromagnetic"}, "notes_on_the_results": {"notes": ["The remaining notes are on the crystal's structure and ground state.", "In its magnetic order, a distortion shifts atoms by up to 0.08 Å, which is averaged out in the structure that is given."]}, "run_times": {"this_property": ["The learned potential PET-OMat, first guess at the structure, which DFT may not use (20 atoms): 6 s on 4 vCPUs (AMD EPYC).", "The learned potential PET-OMat, screening and relaxations of candidate slabs, 3 runs (at most 96 atoms): from 64 s (1 face) to 3.2 min (10 faces) on 16 vCPUs (AMD EPYC), summing to 5.9 min.", "r²SCAN relaxation in a fixed cell, 2 runs (spin-polarised, cell with vacuum): 3.0 min (40 atoms, 35 k-points, 6 steps) and 8.9 min (60 atoms, 25 k-points, 5 steps) on 16 vCPUs (Intel Xeon).", "r²SCAN single point, 2 runs (spin-polarised): 6 s (20 atoms, 770 k-points) and 8 s (40 atoms, 77 k-points, cell with vacuum) on one H100 GPU.", "r²SCAN single point, 2 runs (spin-polarised): 72 s (20 atoms, 784 k-points) and 5.0 min (60 atoms, 49 k-points, cell with vacuum) on 16 vCPUs (AMD EPYC).", "r²SCAN relaxation in a fixed cell, 3 runs (60 atoms, spin-polarised, cell with vacuum): from 6.8 min (25 k-points, 5 steps) to 7.9 min (30 k-points, 6 steps) on 16 vCPUs (AMD EPYC), summing to 23 min.", "r²SCAN single point, 4 runs (spin-polarised): from 62 s (20 atoms, 728 k-points) to 6.7 min (60 atoms, 49 k-points, cell with vacuum) on 16 vCPUs (AMD EPYC), summing to 18 min.", "Together these used 17 vCPU-hours and 14 s of an H100.", "These runs were for 5 cuts of its faces together."]}}